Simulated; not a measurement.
{"formula": "NaNi(SO4)F·2H2O", "space_group": "P2_1/m", "property": "band gap and magnetic moments under pressure", "method": {"name": "r²SCAN+U (U = 2.4 eV on Ni), from cells of slightly less and more volume with the shape and atoms relaxed, at 0 K", "program": "dft", "known_error": "In our tests of r²SCAN on nine mostly stiff crystals without moments, the gap's dE/d ln V was on average 1.0 eV from the measured one and its dE/dP 7 meV per GPa, though a soft crystal's error per GPa can be many times that, and those tests say nothing of a magnet's slopes."}, "notes": ["The remaining notes are on the crystal's structure and ground state.", "In our tests on oxides of divalent Mn or Ni, the gap in r²SCAN with a U was mostly too narrow, by up to 1.8 eV.", "r²SCAN+U can choose the wrong magnetic order, or give one to a crystal that really has none."], "structure": {"cell": {"a": 5.662, "b": 7.239, "c": 7.125, "beta": 114.01}, "sites": [["Na", "2e", 0.3818, 0.25, 0.8109], ["Ni", "2a", 0, 0, 0], ["H", "4f", 0.2922, 0.5915, 0.375], ["H", "4f", 0.42, 0.0722, 0.3058], ["S", "2e", 0.8546, 0.25, 0.304], ["O", "2e", 0.1214, 0.25, 0.4551], ["O", "2e", 0.6715, 0.25, 0.4089], ["O", "4f", 0.2062, 0.5827, 0.8296], ["O", "4f", 0.3288, 0.5454, 0.2609], ["F", "2e", 0.1352, 0.25, 0.9867]], "relaxed_in": "r²SCAN+U (U = 2.4 eV on Ni)", "starting_structure": "a calculated one from the Materials Project"}, "values": {"gap_slope_with_pressure_meV_per_GPa": 59.7, "gap_slope_with_log_volume_eV": -2.86, "least_direct_gap_slope_with_log_volume_eV": -2.72, "log_moment_slope_with_log_volume": 0.0, "hydrostatic_bulk_modulus_GPa": 48.0}, "ground_state": {"method": "r²SCAN+U", "program": "dft", "energy_above_hull_meV_per_atom": 0, "band_gap_eV": 4.86, "magnetic_order": "antiferromagnetic"}, "notes_on_the_results": {"notes": ["With 2% less and more volume (steps of 0.02 in ln V), and the shape and atoms relaxed, in the same magnetic order, the pressure changes by +1.02 and −0.90 GPa, which is a bulk modulus of 48.0 GPa. Each 1% of volume changes a by 0.39%, b by 0.24% and c by 0.23%, and the angles too.", "The r²SCAN+U gap changes by +57 meV when squeezed and by −58 meV when stretched, so dE/d ln V is −2.86 eV and dE/dP is 59.7 meV per GPa.", "The least direct gap changes by +53 meV when squeezed and by −55 meV when stretched, so its dE/d ln V is −2.72 eV and its dE/dP is 56.6 meV per GPa.", "The integral of the spin density's size, which is 0.14 μB per atom, changes by +0.01% when squeezed and by −0.01% when stretched, so d ln m/d ln V is 0.00."]}, "run_times": {"this_property": ["r²SCAN+U relaxation in a fixed cell, 7 runs (28 atoms, 168 k-points, spin-polarised): from 65 s (4 steps) to 2.0 min (6 steps) on 16 vCPUs (AMD EPYC), summing to 11 min.", "r²SCAN+U single point with band energies, 3 runs (28 atoms, 168 k-points, bands at 71 k-points, spin-polarised): 36 to 46 s each on 16 vCPUs (AMD EPYC), summing to 2.0 min.", "Together these used 3.6 vCPU-hours."]}}